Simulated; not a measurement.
{"formula": "PbTiO3", "space_group": "P4mm", "property": "a dopant's or impurity's charge states, levels and formation energy", "of": {"defect": "Cd on Ti's site"}, "series": ["Guests on Ti's site in PbTiO3 (P4mm)", "Cd on Ti's site in different crystals"], "results": {"r²SCAN": {"method": {"name": "r²SCAN supercell at one k-point, searched from several starting structures in PBEsol, corrected for its size, and set against HSE06's band edges, with the energies of the states that are stable or nearly so from a larger supercell of 115 atoms", "program": "VASP 6.6.1 for the supercells and the alignment of the band edges, and our DFT code for the host's permittivities, gap in HSE06 and competing phases, with our own scripts for the search, the relaxations and the size correction", "known_error": "As it's run here, against 16 measured levels of s and p elements on a site (12 in Si or Ge), this method was 0.09 eV off on average, or 7% of the gap (34% at worst), where guessing mid-gap is 31% off. That passed our mark. It gave no value for 2 more. The tests of the method as it's run here weren't blind: the calculation, and our rules for which values count, were refined after results on those cases had been seen, though nothing was fitted to them. Formation energies were checked only for 8 interstitial 3d metals in Si, and were 0.43 eV (16%) from measured ones on average, and mostly too low.", "formation_energies": "They are VASP's, all lowered by 0.04 eV, which is our DFT code's difference from it on single points at a charge of −2, each with its own elements. That is because VASP's PAW files here are lighter."}, "values": {"host_band_gap_in_HSE06_eV": 3.06, "stable_charges": [0, -2], "further_charges_may_be_stable": true, "transition_levels": [{"charges": "0/-2", "above_valence_band_eV": 0.3, "below_conduction_band_eV": 2.75}], "formation_energy_with_fermi_level_at_valence_band_top_eV": {"0": 2.33, "-2": 2.94}, "formation_energy_with_fermi_level_in_mid_gap_eV": -0.12, "growth_for_these_energies": {"favours_the_defect": "most", "chemical_potentials_from_elements_at_0_K_eV": {"Cd": -1.42, "Ti": -8.05}, "in_equilibrium_with": ["O₂ gas at 1000 K and 1 bar", "solid PbO from the Materials Project", "solid CdO from the Materials Project"]}}, "bader_charges": {"method": "Bader's partition of r²SCAN's density in our DFT code, on VASP's structures and spins, in units of e. They are usually much smaller than formal charges.", "by_the_cell's_charge": {"0": {"guest": 1.31, "atom_that_it_replaces": 2.28, "nearest_neighbours": [{"element": "O", "count": 5, "mean_charge": -1.2, "in_the_perfect_crystal": -1.25}]}, "−2": {"guest": 1.29, "atom_that_it_replaces": 2.28, "nearest_neighbours": [{"element": "O", "count": 5, "mean_charge": -1.25, "in_the_perfect_crystal": -1.25}]}}}, "second_code": {"method": "Our DFT code repeated the stable states in r²SCAN as single points on VASP's structures and spins, with its own PAW files and its own energies of the elements. It then searched each for a lower electronic state, with the spin free and the atoms held. The structures, the band edges, any change in a larger supercell and any hydrogen-like estimate are taken from the first calculation, so those aren't checked.", "levels_above_valence_band": {"(0/−2)": {"VASP_eV": 0.3, "dft_eV": 0.31, "difference_as_percent_of_the_gap": 0.1}}, "formation_energy_from_the_elements_in_mid_gap": {"VASP_eV": 6.55, "dft_eV": 6.51, "difference_as_percent": -0.6}, "search_by_charge": {"0": "It found no state more than 0.05 eV lower.", "−2": "It found no state more than 0.05 eV lower."}}}, "HSE06": {"method": {"name": "HSE06 supercell at one k-point, with the atoms relaxed from where r²SCAN left them after a search in PBEsol, and corrected for its size, with r²SCAN's changes of energy in a larger supercell of 115 atoms", "program": "Our DFT code, after the semilocal runs in VASP 6.6.1, with our own scripts for the search, the relaxations and the size correction", "known_error": "As it's run here, against 18 measured levels of s and p elements on a site (13 in Si or Ge), this method was 0.08 eV off on average, or 9% of the gap (36% at worst), and mostly too high, where guessing mid-gap is 32% off. That passed our mark. The tests of the method as it's run here weren't blind: the calculation, and our rules for which values count, were refined after results on those cases had been seen, though nothing was fitted to them."}, "values": {"host_band_gap_eV": 3.12, "stable_charges": [0, -2], "further_charges_may_be_stable": true, "transition_levels": [{"charges": "0/-2", "above_valence_band_eV": 0.3, "below_conduction_band_eV": 2.82}]}}, "DD-RSH-CAM": {"method": {"name": "DD-RSH-CAM supercell at one k-point, with the atoms relaxed from where r²SCAN left them after a search in PBEsol, and corrected for its size, with r²SCAN's changes of energy in a larger supercell of 115 atoms", "program": "Our DFT code, after the semilocal runs in VASP 6.6.1, with our own scripts for the search, the relaxations and the size correction", "known_error": "As it's run here, against 16 measured levels of s and p elements on a site (13 in Si or Ge), this method was 0.10 eV off on average, or 10% of the gap (42% at worst), and mostly too high, where guessing mid-gap is 31% off. That passed our mark. It gave no value for 2 more. The tests of the method as it's run here weren't blind: the calculation, and our rules for which values count, were refined after results on those cases had been seen, though nothing was fitted to them."}, "values": {"host_band_gap_eV": 3.86, "stable_charges": [0, -2], "further_charges_may_be_stable": true, "transition_levels": [{"charges": "0/-2", "above_valence_band_eV": 0.57, "below_conduction_band_eV": 3.29}]}}}, "formation_energy_from_the_elements_in_mid_gap": {"about": "The guest comes from its element at 0 K, and any atom that it replaces returns to its own, so no compound limits their chemical potentials. The Fermi level is in the middle of HSE06's gap, and each method has its own lowest charge there. The elements have r²SCAN's structures and magnetic orders in each method, but for weak moments and moves worth under 0.05 eV, and any change that r²SCAN found in a larger supercell is added in each. Unless it's noted otherwise, the r²SCAN and rev-vdW-DF2 values are VASP's, shifted by our DFT code's difference from it on single points in r²SCAN. The HSE06 value comes from the same code and supercells as its levels, with no dispersion forces. The rev-vdW-DF2 value comes from single points in VASP on r²SCAN's structures and spins, at each charge within 0.5 eV of the lowest in r²SCAN. HSE06's and rev-vdW-DF2's formation energies haven't been checked against measurements. HSE06's value rests on elemental Ti, and a hybrid is poorly suited to a metal with partly filled d bands.", "r²SCAN": {"program": "VASP, shifted towards our DFT code", "charge": -2, "energy_eV": 6.51}, "HSE06": {"program": "our DFT code", "charge": -2, "energy_eV": 6.76, "by_charge_with_fermi_level_at_valence_band_top_eV": {"0": 9.28, "−2": 9.88}}, "rev-vdW-DF2": {"program": "VASP, shifted towards our DFT code", "charge": -2, "energy_eV": 6.33}, "agreement": {"on_the_sign": "they agree", "spread_eV": 0.43, "spread_as_percent_of_the_mean_size": 7}}, "explaining_quantities": {"about": "These are for the first supercell, and the charges that came out stable, except those whose energy is only an estimate. Each functional relaxes from the last one's structure, and stops once it's predicted to gain under 8 meV more (16 in r²SCAN, after its first step), so distances may be a few hundredths of an Å off its own minimum, or still the last one's. One k-point can split bonds that should be equal, by as much as 6% for a soft centre in a narrow gap, and so a splitting of that size doesn't show a real distortion. A guest's move off its site may be false too. Orbitals are Kohn–Sham ones at the supercell's one k-point, which misses the band edges, and count from that functional's own valence-band top with no correction for the cell's charge, so they aren't transition levels. The nearest atoms needn't all be bonded.", "host_band_edges_on_r²SCAN's_structure_with_the_mean_potentials_aligned": {"r²SCAN": {"valence_band_top_eV": 0.0}, "HSE06": {"valence_band_top_eV": -0.37, "conduction_band_bottom_eV": 2.69}}, "host_static_permittivity_in_r²SCAN_principal_values": [16.8, 52.2, 52.2], "r²SCAN": {"moments_and_shares": "within VASP's atomic spheres", "nearest_atoms_of_the_replaced_atom_Å": {"O": [1.76, 1.97, 1.97, 1.97, 1.97]}, "by_charge": {"0": {"nearest_atoms_Å": {"O": [2.16, 2.2, 2.22, 2.24, 2.24]}, "guest_off_its_site_Å": 0.15, "largest_move_of_a_host_atom_Å": 0.78, "the_cell's_moment_μB": 0, "highest_filled_orbital": {"eV": -0.58, "percent_on_the_guest": 0}, "lowest_empty_orbital": {"percent_on_the_guest": 1}}, "-2": {"no_atom_moved_in_this_functional": true, "nearest_atoms_Å": {"O": [2.13, 2.2, 2.21, 2.21, 2.21]}, "guest_off_its_site_Å": 0.19, "largest_move_of_a_host_atom_Å": 0.56, "the_cell's_moment_μB": 0, "highest_filled_orbital": {"eV": -0.49, "percent_on_the_guest": 0}, "lowest_empty_orbital": {"eV": 2.27, "percent_on_the_guest": 0}}}}, "HSE06": {"moments_and_shares": "Hirshfeld's and Voronoi's, in our DFT code", "nearest_atoms_of_the_replaced_atom_Å": {"O": [1.72, 1.98, 1.98, 1.98, 1.98]}, "by_charge": {"0": {"nearest_atoms_Å": {"O": [2.2, 2.22, 2.24, 2.25]}, "guest_off_its_site_Å": 0.15, "largest_move_of_a_host_atom_Å": 0.83, "the_cell's_moment_μB": 0, "highest_filled_orbital": {"eV": -0.63, "percent_on_the_guest": 0}, "lowest_empty_orbital": {"eV": 1.68, "percent_on_the_guest": 1}}, "-2": {"nearest_atoms_Å": {"O": [2.12, 2.21, 2.22, 2.22, 2.22]}, "guest_off_its_site_Å": 0.19, "largest_move_of_a_host_atom_Å": 0.59, "the_cell's_moment_μB": 0, "highest_filled_orbital": {"eV": -0.53, "percent_on_the_guest": 0}, "lowest_empty_orbital": {"eV": 3.25, "percent_on_the_guest": 0}}}}, "DD-RSH-CAM": {"moments_and_shares": "Hirshfeld's and Voronoi's, in our DFT code", "nearest_atoms_of_the_replaced_atom_Å": {"O": [1.71, 1.98, 1.98, 1.98, 1.98]}, "by_charge": {"0": {"nearest_atoms_Å": {"O": [2.21, 2.22, 2.24, 2.26]}, "guest_off_its_site_Å": 0.15, "largest_move_of_a_host_atom_Å": 0.88, "the_cell's_moment_μB": 0, "highest_filled_orbital": {"eV": -0.62, "percent_on_the_guest": 0}, "lowest_empty_orbital": {"eV": 2.33, "percent_on_the_guest": 2}}, "-2": {"nearest_atoms_Å": {"O": [2.13, 2.23, 2.23, 2.23, 2.24]}, "guest_off_its_site_Å": 0.19, "largest_move_of_a_host_atom_Å": 0.61, "the_cell's_moment_μB": 0, "highest_filled_orbital": {"eV": -0.53, "percent_on_the_guest": 0}, "lowest_empty_orbital": {"eV": 3.99, "percent_on_the_guest": 0}}}}}, "structure": {"host": {"relaxed_in": "r²SCAN", "relaxed_by": "our DFT code", "cell": {"a": 3.842, "c": 4.483}, "sites": [["Pb", "1a", 0, 0, 0], ["Ti", "1b", 0.5, 0.5, 0.4515], ["O", "1b", 0.5, 0.5, 0.8398], ["O", "2c", 0.5, 0, 0.3487]], "starting_structure": "a measured one from the Crystallography Open Database"}, "defect_in_r²SCAN": {"supercell_vectors_Å": [[7.685, -3.842, 4.483], [3.842, 7.685, -4.483], [-3.842, 7.685, 4.483]], "the_16_nearest_atoms_from_the_guest_by_charge_Å": {"0": [["O", 0.43, -0.45, 2.07], ["O", 0.03, 2.07, -0.76], ["O", 0.0, -2.03, -0.9], ["O", 2.07, 0.02, -0.86], ["O", -2.11, 0.04, -0.73], ["O", 0.06, 0.1, -2.96], ["Pb", 1.84, 1.89, -2.22], ["Pb", -1.94, -1.88, -2.18], ["Pb", -1.91, 1.91, -2.2], ["Pb", 1.9, -1.82, -2.33], ["Pb", -1.82, -1.94, 2.33], ["Pb", -1.92, 1.95, 2.29], ["Pb", 1.88, 1.86, 2.4], ["Pb", 1.89, -1.96, 2.55], ["Ti", 0.05, -3.77, -0.26], ["Ti", 3.78, -0.05, -0.14]], "-2": [["O", 0.02, 0.01, 2.13], ["O", -2.06, 0.0, -0.78], ["O", 2.08, 0.01, -0.75], ["O", 0.0, -2.07, -0.77], ["O", 0.01, 2.08, -0.75], ["O", 0.03, 0.02, -2.98], ["Pb", 1.9, -1.89, -2.21], ["Pb", 1.9, 1.91, -2.2], ["Pb", -1.89, 1.9, -2.22], ["Pb", -1.86, 1.87, 2.29], ["Pb", -1.85, -1.88, 2.3], ["Pb", -1.9, -1.9, -2.24], ["Pb", 1.88, -1.87, 2.3], ["Pb", 1.87, 1.86, 2.31], ["Ti", -3.86, 0.01, -0.21], ["Ti", 0.02, -3.87, -0.21]]}}}, "notes": {"on all the methods": ["Charges from 0 to −2 were calculated, in a supercell of 60 atoms whose images lie 9.7 Å apart. There, at one mean-value k-point, away from Γ, VASP relaxed 27 defect structures with PBEsol, and then, with r²SCAN, the best at each charge that the defect held. A relaxation stops, often at its first step in the second functional, once it is predicted to gain under 4 meV more in the first or 8 meV in the second (16 after its first step), and that gain is counted. One that runs out of steps may have up to 50 meV left. The size correction (after Kumagai and Oba) uses a static permittivity of 17 to 52 by axis. Of the structures in PBEsol, 16 began from random distortions, at charges of 0 and −2. Where PBEsol left other forms near the best there, the lowest few were relaxed in r²SCAN too. That stage found no clearly lower state that is counted.", "No run was made at a positive charge, since the search stops where PBEsol shows no level of the defect's own for more holes, so such a state isn't ruled out.", "This Cd has no valence electron left to give once the defect's charge is −2, so at 0 the further holes are on the host's atoms.", "Only the nearest neighbours are listed, so longer bonds may be left out.", "Every value leaves out spin–orbit coupling, which in r²SCAN narrows the host's gap by 0.02 eV (1%).", "The host was relaxed with its symmetry kept. On a coarser k-mesh that both codes took, VASP's gap with the supercell's PAW files differs from our DFT code's in HSE06 by −0.065 eV (−2.1%), and in DD-RSH-CAM by −0.062 eV (−1.7%). The conduction-band bottom is set by our DFT code's gap, so depths below it from VASP's cells would change by as much against VASP's own.", "DD-RSH-CAM's share of exact exchange comes from the electronic permittivity in r²SCAN, and wasn't made self-consistent. Fitted to the screening in the random-phase approximation on r²SCAN's bands, its inverse range is 1.40 Å⁻¹.", "The search can still miss a lower structure. In 91 settled defects of a random sample, twelve further random starting structures at each charge that they held lowered the least energy at some Fermi level by over 0.1 eV in 11, in r²SCAN's first supercell. The median of those falls was 0.4 eV (17% of the gap), and the largest 1.9 eV. Counting unstable charges too, 27 of 424 states fell by over 0.1 eV. This record's values include no such further random structures.", "To scale any error here, 0.1 eV is 3.3% of this crystal's gap in HSE06. The tests and other runs of ours that the methods' notes cite mostly used earlier builds of the programs."], "on r²SCAN": ["Unless it is said below, a deep level stays put while those edges move, so its depth changes by that edge's shift.", "With r²SCAN, VASP also relaxed the states that are stable or nearly so in a larger supercell, of 115 atoms whose images lie 12.2 Å apart, and corrected them likewise. That changed their energies by +0.03 eV at 0, −0.12 eV at −1, +0.04 eV at −1 with the hole trapped and +0.03 eV at −2. The results include those changes, while the structures and the relaxation that follows a capture are the first cell's. Any other charge takes the change of the nearest one that was repeated without a trapped carrier. Counting from the valence-band top, the first cell alone gave (0/−2) at 0.30 eV.", "The level (0/−2) takes more than one electron at once, but there the charge −1 lies 0.08 eV higher with its hole self-trapped (and its self-interaction taken out), so near that a negative U isn't shown.", "At a charge of −2, it has 5 O at 2.13 to 2.21 Å, where Ti had 5 O at 1.74 to 1.98 Å. At a charge of 0, it has 5 O at 2.16 to 2.24 Å, where Ti had 5 O at 1.74 to 1.98 Å, and one O atom has moved 0.8 Å away from the defect's site.", "The following capture's numbers are only for information, and aren't settled, since one of its two states is never stable. At a charge of −1 the defect can capture an electron from the conduction-band bottom, which frees 2.84 eV. The atoms then move, by 3.7 amu^½ Å in mass-weighted distance, and give 0.81 eV to phonons, so the emission peaks at 2.03 eV. Of that relaxation, 0.28 eV is the correction for the cell's size, mostly for the ions' polarisation beyond it. The motion and its forces are only those within the cell. By the forces that set off that motion, the phonons' mean energy is 47 meV, and so the Huang–Rhys factor is 17. That makes the band 0.46 eV wide at half its height in the cold, and 0.54 eV at 300 K. The two states' parabolas cross 1.3 eV up, which is the classical barrier to capture without light. Any error in HSE06's gap passes into these energies. This capture is at the level (−1/−2), 0.22 eV above the valence-band top and 2.84 eV below the conduction-band bottom. That isn't among the levels above, since the state at a charge of −1 misses being stable by 0.08 eV where it comes nearest. In that state the hole traps itself. 31% of its orbital is on one O, with 26% on one Pb and 7% on another O nearby. The first O's bond to Ti, of 2.12 Å, lengthens by 0.15 Å, its bond to Cd, of 2.13 Å, lengthens by 0.01 Å, and its 3 bonds to Pb, of 2.64 Å, change by between −0.31 and +0.43 Å. The O moves 0.36 Å relative to those neighbours.", "With the Fermi level at the valence-band top, the formation energy is 2.72 eV at a charge of −1. By these runs that charge is never stable.", "O₂ is taken as no richer than at 1000 K and 1 bar, and all else is at 0 K. With the Fermi level less than 1.59 eV below the conduction-band bottom its energy is below zero, so it would form until it had pushed the Fermi level back.", "In such a compound of Pb and Ti, HSE06's gap may be too wide as well as too narrow, and the levels' depths err with it. The edges' error also passes into the formation energies of charged states, and of those with a shallow or localised carrier.", "The chemical potentials rest on energies at 0 K in r²SCAN, by our DFT code, of the elements, the host and any competing phases, each relaxed within its symmetry and searched for lower magnetic states in small cells. Those phases were picked from lists of known and predicted crystals by earlier calculations and learned potentials' estimates, so one may have been missed. Unmeasured cells that seem to be only the host with a little of the guest weren't counted.", "Between the charges 0 and −2 this Cd's Bader charge changes by only 0.02 e, so the carriers that make that difference probably lie mostly on the host's atoms."], "on HSE06": ["Our DFT code then relaxed the perfect cell and four of the defect's structures in HSE06, on the same lattice. The perfect cell's atoms moved by up to 0.04 Å, which gained 0.22 eV, and the defect's structures were given the same moves beforehand. The valence-band top and the gap of 3.12 eV are HSE06's by our DFT code for the crystal's own cell, whose atoms were relaxed likewise, but on a k-mesh and with its symmetry kept. That widened the gap by 0.06 eV.", "At each structure's end our DFT code searched for a lower electronic state, with the net spin free. The atoms were held in that search, so it can miss a state that is lower only once they have moved. For the states that count it found none more than 0.03 eV lower.", "With r²SCAN, VASP also relaxed the states that are stable or nearly so in a larger supercell, of 115 atoms whose images lie 12.2 Å apart, and corrected them likewise. That changed their energies by +0.03 eV at 0, +0.04 eV at −1 and +0.03 eV at −2. HSE06 wasn't run in that cell, and its energies at those charges are given the same changes. Any other charge takes the change of the nearest one that was repeated without a trapped carrier. Where its own hole is spread and not trapped, that state takes the change of the one without it.", "As the Fermi level rises through the gap, the defect's charge goes from 0 to −2. (0/−2) lies 0.30 eV above the valence-band top and 2.82 eV below the conduction-band bottom. It takes more than one electron at once (negative U), and there the charge −1 lies 0.23 eV higher. No positive state was found to be stable in the gap.", "Counting from the valence-band top, the study from r²SCAN's energies, in HSE06's gap of 3.06 eV on r²SCAN's structure, has (0/−2) at 0.30 eV.", "At a charge of −2, it has 5 O at 2.12 to 2.22 Å, where Ti had 5 O at 1.70 to 1.98 Å.", "The defect's own relaxation in HSE06 gained 0.07 eV at 0, 0.04 eV at −1 and 0.02 eV at −2.", "The following capture's numbers are only for information, and aren't settled, since one of its two states isn't counted as stable. At a charge of 0 the defect can capture an electron from the conduction-band bottom, which frees 2.59 eV. The atoms then move, by 4.4 amu^½ Å in mass-weighted distance, and give 1.27 eV to phonons, so the emission peaks at 1.32 eV. Of that relaxation, 0.24 eV is the correction for the cell's size, mostly for the ions' polarisation beyond it. The motion and its forces are only those within the cell. By the forces that set off that motion, the phonons' mean energy is 53 meV, and so the Huang–Rhys factor is 24. That makes the band 0.61 eV wide at half its height in the cold, and 0.69 eV at 300 K. The two states' parabolas cross 0.34 eV up, which is the classical barrier to capture without light. Any error in HSE06's gap passes into these energies. This capture is at the level (0/−1), 0.52 eV above the valence-band top and 2.59 eV below the conduction-band bottom. That isn't among the levels above, since the state at a charge of −1 misses being stable by 0.23 eV where it comes nearest. In that state, with one unpaired electron and 62% of the atoms' spin on one O and one Pb, it has 5 O at 2.15 to 2.22 Å, where Ti had 5 O at 1.70 to 1.98 Å.", "In such a compound of Pb and Ti, HSE06's gap may be too wide as well as too narrow, and the levels' depths err with it."], "on DD-RSH-CAM": ["Our DFT code then relaxed the perfect cell and four of the defect's structures in DD-RSH-CAM, on the same lattice. The perfect cell's atoms moved by up to 0.05 Å, which gained 0.43 eV, and the defect's structures were given the same moves beforehand. The valence-band top and the gap of 3.86 eV are DD-RSH-CAM's by our DFT code for the crystal's own cell, whose atoms were relaxed likewise, but on a k-mesh and with its symmetry kept. That widened the gap by 0.10 eV. DD-RSH-CAM's share of exact exchange falls from 100% at short range to 17% at long range, which is the inverse of the crystal's electronic permittivity, and is half way between at 0.3 Å. Where a band edge is made of d levels whose shell isn't full, DD-RSH-CAM's gap can be far too wide: by 1 to 3 eV in the monoxides from MnO to NiO (Liu et al., 2020, J. Phys.: Condens. Matter 32, 015502). In our tests it is 0.7 eV too wide in TiO₂, whose shell is empty, and in LiCoO₂, whose cobalt has no moment, it is 6.5 eV where HSE06 gives 4.2.", "At each structure's end our DFT code searched for a lower electronic state, with the net spin free. The atoms were held in that search, so it can miss a state that is lower only once they have moved. For the states that count it found none more than 0.03 eV lower.", "With r²SCAN, VASP also relaxed the states that are stable or nearly so in a larger supercell, of 115 atoms whose images lie 12.2 Å apart, and corrected them likewise. That changed their energies by +0.03 eV at 0, +0.04 eV at −1 and +0.03 eV at −2. DD-RSH-CAM wasn't run in that cell, and its energies at those charges are given the same changes. Any other charge takes the change of the nearest one that was repeated without a trapped carrier. Where its own hole is spread and not trapped, that state takes the change of the one without it.", "As the Fermi level rises through the gap, the defect's charge goes from 0 to −2. (0/−2) lies 0.57 eV above the valence-band top and 3.29 eV below the conduction-band bottom. It takes more than one electron at once (negative U), and there the charge −1 lies 0.14 eV higher. No positive state was found to be stable in the gap.", "Counting from the valence-band top, the study from r²SCAN's energies, in HSE06's gap of 3.1 eV, has (0/−2) at 0.30 eV. That puts (0/−2) 2.75 eV below HSE06's conduction-band bottom.", "At a charge of −2, it has 5 O at 2.13 to 2.24 Å, where Ti had 5 O at 1.69 to 1.98 Å.", "The defect's own relaxation in DD-RSH-CAM gained 0.14 eV at 0, 0.08 eV at −1 and 0.05 eV at −2.", "The following capture's numbers are only for information, and aren't settled, since one of its two states isn't counted as stable. At a charge of 0 the defect can capture an electron from the conduction-band bottom, which frees 3.15 eV. The atoms then move, by 5.1 amu^½ Å in mass-weighted distance, and give 1.51 eV to phonons, so the emission peaks at 1.64 eV. Of that relaxation, 0.25 eV is the correction for the cell's size, mostly for the ions' polarisation beyond it. The motion and its forces are only those within the cell. By the forces that set off that motion, the phonons' mean energy is 52 meV, and so the Huang–Rhys factor is 29. That makes the band 0.66 eV wide at half its height in the cold, and 0.76 eV at 300 K. The two states' parabolas cross 0.45 eV up, which is the classical barrier to capture without light. Any error in DD-RSH-CAM's gap passes into these energies. This capture is at the level (0/−1), 0.71 eV above the valence-band top and 3.15 eV below the conduction-band bottom. That isn't among the levels above, since the state at a charge of −1 misses being stable by 0.14 eV where it comes nearest. In that state, with one unpaired electron and 61% of the atoms' spin on one O, it has 5 O at 2.15 to 2.21 Å, where Ti had 5 O at 1.69 to 1.98 Å."]}, "run_times": ["HSE06 single point, with a search for lower states, in our DFT code, 2 runs (60 atoms): 351 to 396 s each on 8 vCPUs (AMD EPYC, Intel Xeon).", "HSE06 relaxation, with a search for lower states, in our DFT code, 5 runs (60 atoms): 192 to 892 s each on 8 vCPUs (AMD EPYC, Intel Xeon).", "HSE06 band edges of the host in our DFT code (5 atoms): 8 s on 16 vCPUs (AMD EPYC).", "HSE06 relaxation of the host's own cell in our DFT code (5 atoms): 46 s on 8 vCPUs (Intel Xeon).", "HSE06 band edges of the host in our DFT code (5 atoms): 23 s on 8 vCPUs (Intel Xeon).", "DD-RSH-CAM single point, with a search for lower states, in our DFT code, 2 runs (60 atoms): 433 to 564 s each on 8 vCPUs (AMD EPYC).", "DD-RSH-CAM relaxation, with a search for lower states, in our DFT code, 5 runs (60 atoms): 430 to 3,334 s each on 8 vCPUs (AMD EPYC, Intel Xeon).", "DD-RSH-CAM band edges of the host in our DFT code (5 atoms): 13 s on 16 vCPUs (AMD EPYC).", "DD-RSH-CAM relaxation of the host's own cell in our DFT code (5 atoms): 74 s on 8 vCPUs (Intel Xeon).", "DD-RSH-CAM band edges of the host in our DFT code (5 atoms): 29 s on 8 vCPUs (AMD EPYC).", "HSE06 single point of a reference in our DFT code, 2 runs (2 atoms): 36 to 37 s each on 8 vCPUs (AMD EPYC).", "r²SCAN single point, with a search for lower states, in our DFT code, 3 runs (60 atoms): 54 to 57 s each on 8 vCPUs (AMD EPYC, Intel Xeon).", "r²SCAN single point of a reference in our DFT code, 2 runs (2 atoms): 3 to 6 s each on 8 vCPUs (AMD EPYC)."]}